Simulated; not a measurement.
{"material": "amorphous SiO₂/largely crystalline HfO₂ with an oxide layer of 75% W and 25% Na", "family": "dipole layers between amorphous silica and largely crystalline hafnia", "design": {"dopant": "W", "codopant": "Na", "share": 25}, "added_cations_1e14_per_cm2": {"Na": 1.81, "W": 5.44}, "method": "Learned potentials made this structure. NEP89 quenched the two films, and PET-MAD relaxed them, and then, with every mass set to 25 u, melted the middle of the stack at 5000 K, held it at 3200 K for 4.5 ps, cooled it to 1400 K in 9 ps and then to 100 K, and relaxed it. r²SCAN at 500 eV (PAW, Γ point, dipole correction) then relaxed it for up to 12 steps, towards 0.12 eV/Å. Atoms tagged 0 stayed where the potentials put them, and those tagged 2 moved as one body. The undoped stacks' and crystalline oxides' values were calculated beforehand in the DFT code, with the same PAW files. A threshold shift is the vacuum step of a blank, which is the same stack with a layer of HfO₂, less this stack's.", "check_against_measurements": "This method missed its check: for six elements, differences between mean shifts were 0.32 V off, where 0.25 was allowed and predicting no change gives 0.44. That supports a large change's direction, and not its size. The other quantities are unchecked. No measured shift was compared for Na. No measured shift was compared for W.", "limits": "There is no silicon channel, gate metal or fixed charge, and the layer was put at the interface by hand. The potentials have no explicit long-range electrostatics. PET-MAD's energies favour large dipoles more than r²SCAN's do, so it probably exaggerates differences between layers. The slab's free faces can set its gap. The melt's height is fixed by an assumed volume for each oxide, which the added thickness mostly repeats.", "note": "This is one small glass. Its step scatters from glass to glass by 0.6 to 1.2 V, depending on the layer, so only the mean of many is a prediction. A state's shares are as the DFT code divides it among the atoms, and another division would give other shares.", "zero_of_the_shifts": "The blank only adds HfO₂ to HfO₂, which should shift nothing, yet its vacuum step lies 0.26 ± 0.05 V from that of the stack with no layer, for an unknown cause. So the zero of these shifts is unsure by about that much, and those from the blank were mostly more negative than the measured ones.", "threshold_shift_of_all_cells_V": {"mean": -0.614, "standard_error": 0.08, "cells": 126, "mean_from_the_stack_with_no_layer": -0.355}, "r2SCAN": {"vacuum_step_hafnia_less_silica_eV": -1.147, "slab_gap_eV": 2.78, "highest_filled_state_shares": {"Si": 0.0, "O": 0.95, "Hf": 0.05, "W": 0.0, "Na": 0.0}, "lowest_empty_state_shares": {"Si": 0.0, "O": 0.38, "Hf": 0.06, "W": 0.56, "Na": 0.0}, "threshold_shift_V": -1.255, "largest_force_left_eV_per_angstrom": 0.074, "dopants": {"Na": {"effective_coordination_number": 4.75, "oxygen_bond_angstrom": 2.458, "share_of_its_oxygens_on_Si": 0.09, "share_of_its_oxygens_on_Hf": 0.55}, "W": {"effective_coordination_number": 4.33, "oxygen_bond_angstrom": 1.821, "share_of_its_oxygens_on_Si": 0.15, "share_of_its_oxygens_on_Hf": 0.5}}, "Si_O_Si_bridges": 46, "oxygens_on_one_Si": 4, "O_O_bonds": 0}, "structure_from_the_learned_potentials": {"cell_angstrom": [10.5, 10.5, 30.0], "elements": "Si O O O O O Si Si Si O O Si O O O O Si O Si O O Si Si O O O Si O O Si O O Si Si O Si O Si O O Si Si Si O O O O O Si O O O O O O O O O Si O O O Si O Si O Si O O O Si O Hf Hf Hf O O O O O O O O O O O O Hf Hf Hf O O Hf Hf Hf O Hf Hf O Hf Hf O O O O O Hf O O O Hf Hf O Hf O O O Hf O Hf O O O O O O O O Hf O O O O O O Hf Hf Hf O Hf O O O O O O O O W O W W Na O O O W O Na O O O O W O O O O W O O", "tags": "111000101110100101011000000101000111100011001001010100101011011010010101222211222112211111121122212121211122111121112212211112222212212122211122111111111111111111111111111", "positions_angstrom": [[9.524, 6.384, 10.874], [8.975, 5.31, 9.803], [7.848, 10.017, 9.869], [1.648, 9.165, 5.561], [3.771, 7.743, 5.183], [7.476, 1.032, 5.824], [1.416, 2.71, 12.903], [8.667, 5.42, 8.237], [7.786, 7.296, 12.952], [1.607, 1.182, 12.373], [4.827, 3.33, 11.288], [5.131, 8.196, 5.97], [10.098, 3.901, 16.648], [7.151, 5.95, 8.117], [3.136, 3.356, 7.126], [8.624, 6.108, 12.213], [9.757, 3.975, 6.214], [8.878, 7.913, 13.954], [4.71, 3.02, 7.098], [3.213, 1.544, 10.246], [1.752, 4.382, 9.255], [0.182, 9.459, 6.177], [2.316, 7.725, 5.879], [6.136, 0.165, 7.846], [9.752, 8.157, 5.839], [8.655, 4.036, 7.403], [6.038, 0.501, 6.286], [2.872, 9.675, 11.199], [9.465, 2.635, 5.409], [1.497, 4.788, 10.794], [4.958, 1.707, 6.16], [1.26, 6.576, 5.46], [10.224, 6.617, 6.024], [4.052, 8.613, 10.879], [2.929, 3.265, 13.214], [4.711, 2.217, 10.123], [2.007, 8.48, 16.362], [5.891, 5.716, 7.128], [1.317, 1.88, 8.428], [0.708, 3.971, 6.932], [6.298, 10.379, 9.456], [3.874, 4.185, 12.274], [0.189, 0.71, 8.586], [9.818, 6.382, 7.596], [7.294, 8.391, 11.867], [0.458, 9.828, 7.753], [9.933, 0.17, 5.461], [5.312, 9.245, 10.078], [9.016, 1.282, 6.177], [0.844, 3.555, 11.621], [6.062, 6.858, 5.954], [0.634, 0.32, 10.127], [9.345, 1.273, 7.798], [4.539, 5.926, 8.02], [3.471, 7.523, 9.843], [2.402, 7.455, 7.489], [9.41, 7.959, 10.466], [9.585, 5.311, 5.286], [2.067, 0.565, 10.946], [2.941, 5.151, 11.385], [4.741, 8.423, 7.541], [4.478, 7.811, 12.224], [4.933, 6.78, 13.376], [5.104, 2.772, 8.642], [8.497, 9.161, 11.082], [5.697, 9.625, 5.463], [1.774, 3.389, 7.997], [0.592, 6.096, 11.028], [5.662, 4.224, 6.528], [4.994, 3.098, 15.908], [3.788, 7.325, 8.296], [5.905, 1.162, 10.358], [4.438, 4.47, 24.377], [7.938, 9.723, 24.395], [6.188, 1.806, 23.281], [7.938, 0.691, 23.003], [2.726, 7.268, 21.187], [6.11, 9.816, 20.879], [6.19, 8.428, 24.765], [4.439, 3.217, 22.792], [7.942, 8.472, 22.81], [6.381, 1.678, 17.962], [9.264, 9.941, 12.307], [6.186, 5.618, 24.81], [6.185, 0.372, 24.817], [2.662, 9.793, 20.909], [6.036, 1.918, 20.99], [2.721, 6.029, 19.486], [4.431, 8.563, 20.686], [6.103, 5.985, 19.314], [6.225, 4.47, 20.756], [4.438, 0.69, 22.995], [9.818, 4.985, 18.419], [1.021, 3.468, 20.722], [4.438, 9.724, 24.392], [0.938, 0.691, 22.996], [0.938, 4.472, 24.383], [8.239, 3.867, 20.741], [4.44, 8.47, 22.809], [0.349, 8.464, 17.611], [7.937, 4.47, 24.381], [6.938, 7.931, 18.75], [2.688, 0.374, 24.813], [0.927, 9.258, 13.992], [9.498, 9.053, 16.056], [10.002, 4.766, 20.756], [2.69, 7.06, 23.29], [9.685, 3.178, 24.756], [1.032, 2.029, 19.282], [7.692, 0.276, 19.424], [4.405, 3.478, 20.669], [0.813, 8.701, 20.744], [9.691, 8.431, 24.766], [8.035, 8.724, 20.534], [9.715, 10.023, 20.812], [8.769, 3.038, 18.986], [7.939, 5.946, 22.997], [9.687, 1.809, 23.285], [6.193, 7.262, 21.104], [9.69, 7.061, 23.291], [2.69, 5.619, 24.81], [2.708, 2.023, 21.183], [9.624, 7.524, 21.14], [8.12, 5.58, 19.428], [9.672, 2.176, 21.156], [2.689, 3.179, 24.748], [0.934, 3.218, 22.799], [9.689, 0.374, 24.817], [2.688, 1.807, 23.279], [7.938, 3.218, 22.796], [9.656, 1.197, 17.258], [9.688, 5.619, 24.811], [0.94, 5.943, 22.996], [1.266, 7.5, 19.151], [0.939, 8.469, 22.809], [9.699, 1.035, 19.347], [0.938, 9.725, 24.392], [6.189, 7.061, 23.289], [6.187, 3.176, 24.75], [2.616, 0.751, 19.571], [4.344, 4.776, 19.102], [4.25, 2.027, 19.198], [4.44, 5.943, 22.992], [2.688, 8.431, 24.763], [0.986, 10.062, 18.894], [2.712, 4.604, 21.014], [7.592, 6.939, 16.238], [4.364, 7.275, 19.162], [7.789, 8.416, 17.104], [4.729, 5.206, 13.155], [6.494, 3.114, 16.779], [10.4, 2.233, 15.96], [9.566, 5.778, 15.16], [10.146, 6.6, 17.312], [6.537, 4.716, 17.581], [6.488, 6.847, 13.741], [2.592, 6.922, 15.703], [7.825, 2.917, 15.659], [3.085, 3.545, 17.141], [1.54, 1.934, 16.414], [4.473, 10.113, 19.1], [1.389, 6.159, 14.731], [2.876, 5.903, 17.109], [9.78, 9.609, 14.144], [0.448, 2.903, 14.164], [9.128, 8.892, 18.58], [6.728, 9.584, 16.433], [9.665, 0.816, 14.714], [5.902, 0.758, 19.562], [1.244, 4.656, 18.918], [4.125, 7.204, 14.735]]}, "structure_after_r2SCAN": {"cell_angstrom": [10.5, 10.5, 30.0], "elements": "Si O O O O O Si Si Si O O Si O O O O Si O Si O O Si Si O O O Si O O Si O O Si Si O Si O Si O O Si Si Si O O O O O Si O O O O O O O O O Si O O O Si O Si O Si O O O Si O Hf Hf Hf O O O O O O O O O O O O Hf Hf Hf O O Hf Hf Hf O Hf Hf O Hf Hf O O O O O Hf O O O Hf Hf O Hf O O O Hf O Hf O O O O O O O O Hf O O O O O O Hf Hf Hf O Hf O O O O O O O O W O W W Na O O O W O Na O O O O W O O O O W O O", "tags": "111000101110100101011000000101000111100011001001010100101011011010010101222211222112211111121122212121211122111121112212211112222212212122211122111111111111111111111111111", "positions_angstrom": [[9.617, 6.457, 10.815], [9.0, 5.354, 9.802], [7.896, 10.073, 9.875], [1.648, 9.165, 5.561], [3.771, 7.743, 5.183], [7.476, 1.032, 5.824], [1.438, 2.768, 12.841], [8.667, 5.42, 8.237], [7.922, 7.349, 12.948], [1.608, 1.224, 12.347], [4.868, 3.345, 11.278], [5.131, 8.196, 5.97], [10.428, 4.048, 16.657], [7.151, 5.95, 8.117], [3.136, 3.356, 7.126], [8.818, 6.208, 12.213], [9.757, 3.975, 6.214], [8.919, 8.024, 14.004], [4.71, 3.02, 7.098], [3.23, 1.562, 10.243], [1.812, 4.415, 9.216], [0.182, 9.459, 6.177], [2.316, 7.725, 5.879], [6.136, 0.165, 7.846], [9.752, 8.157, 5.839], [8.655, 4.036, 7.403], [6.038, 0.501, 6.286], [2.94, 9.699, 11.222], [9.465, 2.635, 5.409], [1.571, 4.848, 10.745], [4.958, 1.707, 6.16], [1.26, 6.576, 5.46], [10.224, 6.617, 6.024], [4.107, 8.625, 10.873], [2.956, 3.292, 13.172], [4.732, 2.221, 10.127], [2.284, 8.59, 16.272], [5.891, 5.716, 7.128], [1.317, 1.88, 8.428], [0.708, 3.971, 6.932], [6.336, 10.394, 9.456], [3.918, 4.21, 12.256], [0.189, 0.71, 8.586], [9.818, 6.382, 7.596], [7.394, 8.434, 11.87], [0.458, 9.828, 7.753], [9.933, 0.17, 5.461], [5.368, 9.241, 10.062], [9.016, 1.282, 6.177], [0.9, 3.616, 11.551], [6.062, 6.858, 5.954], [0.673, 0.306, 10.115], [9.345, 1.273, 7.798], [4.539, 5.926, 8.02], [3.484, 7.555, 9.839], [2.402, 7.455, 7.489], [9.458, 8.023, 10.395], [9.585, 5.311, 5.286], [2.099, 0.569, 10.946], [3.012, 5.187, 11.351], [4.741, 8.423, 7.541], [4.591, 7.796, 12.182], [5.077, 6.777, 13.329], [5.104, 2.772, 8.642], [8.58, 9.219, 11.077], [5.697, 9.625, 5.463], [1.774, 3.389, 7.997], [0.69, 6.177, 10.912], [5.662, 4.224, 6.528], [5.458, 3.143, 15.919], [3.788, 7.325, 8.296], [5.923, 1.168, 10.359], [4.91, 4.581, 24.393], [8.41, 9.834, 24.411], [6.659, 1.917, 23.296], [8.41, 0.802, 23.019], [3.181, 7.381, 21.184], [6.571, 9.922, 20.914], [6.661, 8.539, 24.78], [4.911, 3.328, 22.808], [8.413, 8.583, 22.826], [6.85, 1.707, 17.964], [9.382, 9.981, 12.292], [6.657, 5.728, 24.826], [6.656, 0.482, 24.832], [3.127, 9.91, 20.942], [6.509, 2.041, 21.027], [3.171, 6.134, 19.478], [4.9, 8.652, 20.694], [6.57, 6.084, 19.346], [6.677, 4.58, 20.784], [4.91, 0.801, 23.011], [10.246, 5.091, 18.447], [1.475, 3.575, 20.732], [4.909, 9.835, 24.408], [1.409, 0.802, 23.012], [1.409, 4.582, 24.399], [8.696, 3.955, 20.764], [4.912, 8.581, 22.825], [0.746, 8.606, 17.641], [8.408, 4.581, 24.397], [7.457, 8.027, 18.843], [3.16, 0.485, 24.829], [1.093, 9.143, 13.841], [9.834, 9.067, 16.041], [10.452, 4.872, 20.784], [3.161, 7.171, 23.306], [10.156, 3.289, 24.772], [1.514, 2.135, 19.283], [8.176, 0.437, 19.54], [4.864, 3.601, 20.685], [1.307, 8.802, 20.758], [10.163, 8.541, 24.782], [8.542, 8.876, 20.572], [10.229, 10.139, 20.827], [9.25, 3.14, 19.005], [8.41, 6.056, 23.013], [10.159, 1.92, 23.3], [6.612, 7.35, 21.131], [10.161, 7.172, 23.307], [3.161, 5.73, 24.826], [3.175, 2.143, 21.196], [10.098, 7.644, 21.142], [8.564, 5.664, 19.47], [10.147, 2.283, 21.169], [3.161, 3.29, 24.764], [1.405, 3.329, 22.814], [10.161, 0.484, 24.833], [3.16, 1.918, 23.295], [8.409, 3.329, 22.811], [10.06, 1.288, 17.254], [10.159, 5.73, 24.826], [1.411, 6.054, 23.012], [1.709, 7.614, 19.133], [1.41, 8.58, 22.825], [10.176, 1.14, 19.327], [1.41, 9.836, 24.407], [6.66, 7.172, 23.305], [6.658, 3.287, 24.766], [3.095, 0.854, 19.607], [4.8, 4.882, 19.102], [4.747, 2.125, 19.233], [4.911, 6.054, 23.008], [3.16, 8.542, 24.779], [1.468, 10.168, 18.892], [3.167, 4.721, 21.014], [7.843, 7.017, 16.311], [4.826, 7.382, 19.159], [8.194, 8.501, 17.131], [4.765, 5.215, 13.164], [6.957, 3.134, 16.789], [10.646, 2.386, 15.915], [9.808, 5.932, 15.224], [10.465, 6.759, 17.376], [7.03, 4.703, 17.63], [6.639, 6.766, 13.666], [2.86, 6.996, 15.704], [8.304, 2.912, 15.664], [3.479, 3.635, 17.082], [1.831, 2.162, 16.208], [4.938, 10.211, 19.136], [1.654, 6.176, 14.787], [3.239, 6.027, 17.127], [9.994, 9.63, 14.107], [0.448, 3.03, 14.071], [9.555, 9.121, 18.574], [7.087, 9.672, 16.553], [10.03, 0.815, 14.706], [6.373, 0.858, 19.617], [1.676, 4.761, 18.927], [4.365, 7.281, 14.707]]}, "run_times": ["melt and quench of 2 cells with the learned potential PET-MAD, 64 runs (171 atoms): 2,325 to 6,696 s each on 4 vCPUs (AMD EPYC, Intel Xeon).", "r²SCAN relaxation, 127 runs (171 atoms): 141 to 1,203 s each on 16 vCPUs (AMD EPYC, Intel Xeon).", "HSE06 single point, 4 runs (171 atoms): 728 to 1,085 s each on 16 vCPUs (AMD EPYC, Intel Xeon)."]}